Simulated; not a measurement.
{"property": "hyperfine couplings of a paramagnetic defect, as ESR and ENDOR would see them", "host": "wurtzite GaN", "formula": "GaN", "defect": "Si on a site of Ga next to an interstitial N", "symbol": "Si_Ga–N_i", "charge": 1, "spin_S": "1/2", "method": "Every coupling is calculated by DFT, and not measured, in the plane-wave PAW program VASP 6.6.1 (a patched build), with the tensors as in Szász, Hornos, Marsman and Gali (Phys. Rev. B 88, 075202). Each is under its method's name: the screened hybrid HSE06; DD-PBE0, an unscreened hybrid with a share of 1/ε∞ = 0.184 of exact exchange (with ε∞ from r²SCAN in our DFT code); the meta-GGA r²SCAN; or the GGA PBEsol. With less exact exchange a trapped carrier tends to spread further. The cell has 156 sites, on r²SCAN's lattice from our DFT code, with the Γ point alone, a cutoff of 405 eV and the PAW files Ga_d_GW, N and Si_GW. The starting structure and the spin came from an earlier search over sites, shapes and spins, in r²SCAN and HSE06 in our DFT code. HSE06 relaxed it at that spin, aiming at forces under 0.05 eV/Å. Each method was then made self-consistent at that one structure and spin, from HSE06's orbitals. To show the one k-point's error, which is probably smaller in the hybrids, PBEsol was also run on a 2×2×2 Monkhorst–Pack mesh. The contact term includes VASP's perturbative term for the core's polarisation at N, which VASP finds with a GGA's potential in every method. It leaves out the frozen core's polarisation at Ga and Si. The calculation is scalar-relativistic, with no spin–orbit coupling, and so has no g shift and no orbital term. It has no vibrations either. Nuclear spins, moments and abundances are from EasySpin's table, after Stone (IAEA INDC(NDS)-0658 and 0650).", "lab_check": "For nuclei other than transition-metal guests' own, the method passed its check against 73 measured couplings of 45 centres: HSE06's median error in a coupling's size was 7%, with 65 within 30%. DD-PBE0's was 7%, r²SCAN's 10% and PBEsol's 19%. HSE06's median error in 16 measured quadrupole couplings' sizes was 8%, and 58 of 71 centres had the point group of their source's model. Signs weren't checked, and many of the measured values were read from abstracts or from others' tables. Another 8 measured centres have no finished calculation.", "known_error": "In tests in HSE06 on a few centres, the largest coupling of the atom with the most spin changed by up to 7% in a cell twice as large (5 centres, in SiC, AlN, Si₃N₄ and HfO₂), by up to 3% with a higher cutoff and finer grids (9 centres), and by under 1% when relaxed further (10). In the first two of those tests, weaker couplings changed by up to 11% and 6%. All of those were at the Γ point. For five more centres in smaller cells of InGaZnO₄, In₂O₃ and ZnO, three of them at a mean-value point, the higher cutoff and finer grids changed none by over 4%. In narrower gaps the spin reaches further, and the errors are larger: for Se⁺ in Si, in PBEsol, 512 sites on a mesh changed the nearest Si's coupling by about 20%, and a weaker one by over a factor of two. Each PAW file was tested on a few small radicals or free ions, against all-electron X2C in PySCF in the same functional, with the coupling's operator by our own code. Each isotope below has VASP's error in a for the worst test with s-like spin, and for the worst with pure p or d spin, whose a comes from polarisation alone, where there was such a test. Those errors are percentages of the all-electron HSE06 value, and a positive one lies on the side away from zero. With p or d spin, much of r²SCAN's and PBEsol's difference from HSE06 in a is this error in the core's treatment, so b and the atoms' spins compare the functionals more fairly. The field gradients weren't tested in that way. Quadrupole couplings of B, Zn, Ga, Ge and In may be somewhat off. Searching 61 defects again, with three times the random moves, found a lower state at 7 of their 183 stable charges (4%).", "definitions": "Couplings are for H = S·A·I, with the state's whole spin S, and include the sign of the isotope's magnetic moment. The isotropic part a is the contact term. The axial part b is half of the dipolar principal value of largest size, so an axial tensor has a + 2b along its axis and a − b across it. At g = 2, 28.0 MHz splits a line by 1 mT. Vzz is the electric field gradient's principal value of largest size, and η is |Vxx − Vyy|/|Vzz|. In the methods other than HSE06, b and Vzz are from the principal values whose axes lie nearest to HSE06's. An atom's spin is the net spin, in electrons, of all the space that is nearer to it than to any other atom, so a vacancy's is shared among its neighbours. The parts by angular momentum are those within its PAW sphere, which misses much of a diffuse orbital and can take in some of a neighbour's. Places are in Å from the defect's middle. They and the axes are in the Cartesian frame of the primitive cell below. A small v is a vacancy.", "structure_in_HSE06": {"in_words": "One Si lies on a 4-fold site of Ga, with 4 N at 1.69 to 1.78 Å. One N lies 0.72 Å from a 4-fold site of N, with 1 N at 1.35 Å, 1 Si at 1.69 Å and 1 Ga at 1.94 Å. Those two atoms are 1.69 Å apart. Of the host's other atoms, these have drawn apart: Ga–N from 1.95 to 2.60 Å.", "atoms_as_element_x_y_z_spin": ["N 0.40 -0.23 0.26 0.15", "Si 0.08 -0.05 -1.39 0.03", "N -0.48 0.28 1.14 0.68", "N 1.53 -0.89 -1.92 0.00", "N -0.02 1.68 -1.81 0.00", "N -1.46 -0.83 -1.81 0.00", "Ga 1.76 -1.02 1.39 0.02", "Ga -1.85 -0.97 1.56 0.00", "Ga -0.08 2.09 1.56 0.00"]}, "spin_on_all_atoms_by_element": {"HSE06": {"Ga": 0.02, "N": 0.95, "Si": 0.03}, "DD-PBE0": {"Ga": 0.03, "N": 0.94, "Si": 0.03}, "r²SCAN": {"Ga": 0.02, "N": 0.95, "Si": 0.03}, "PBEsol": {"Ga": 0.04, "N": 0.93, "Si": 0.03}, "PBEsol on the mesh": {"Ga": 0.04, "N": 0.93, "Si": 0.03}}, "isotopes": {"²⁹Si": {"I": "1/2", "γ/2π_MHz/T": -8.465, "natural_abundance_percent": 4.6832, "tests_on_radicals": {"with s-like spin": {"all_electron_a_in_HSE06_MHz": -416, "VASP's_error_percent": {"HSE06": 1, "r²SCAN": -5, "PBEsol": 2}}, "with pure p spin": {"all_electron_a_in_HSE06_MHz": -145, "VASP's_error_percent": {"HSE06": 3, "r²SCAN": -15, "PBEsol": 8}}, "VASP's_error_in_b_in_HSE06_percent": -1}}, "¹⁴N": {"I": "1", "γ/2π_MHz/T": 3.078, "Q_barn": 0.02044, "natural_abundance_percent": 99.632, "tests_on_radicals": {"with s-like spin": {"all_electron_a_in_HSE06_MHz": 127, "VASP's_error_percent": {"HSE06": 2, "r²SCAN": 13, "PBEsol": 5}}, "with pure p spin": {"all_electron_a_in_HSE06_MHz": 26.2, "VASP's_error_percent": {"HSE06": 6, "r²SCAN": 67, "PBEsol": 22}}, "VASP's_error_in_b_in_HSE06_percent": 3}}, "⁶⁹Ga": {"I": "3/2", "γ/2π_MHz/T": 10.248, "Q_barn": 0.171, "natural_abundance_percent": 60.108, "tests_on_radicals": {"with s-like spin": {"all_electron_a_in_HSE06_MHz": 1783, "VASP's_error_percent": {"HSE06": -1, "r²SCAN": -3, "PBEsol": 0}}, "with pure p spin": {"all_electron_a_in_HSE06_MHz": -310, "VASP's_error_percent": {"HSE06": 22, "r²SCAN": 31, "PBEsol": 5}}, "VASP's_error_in_b_in_HSE06_percent": -2}}}, "about_the_shells": "No symmetry was imposed on the runs. The approximate point group has those of the crystal's operations that keep the nearby atoms within 0.07 Å (0.2 Å in a flexible network, if its bonds match), and the main spins and their couplings within 15%, in HSE06 or on a mesh if one was run. Spins and tensors are averaged over it, since the supercell and its k-point often have less symmetry than the defect. Where they split like nuclei by more than that, the group found is too low. A shell is the nuclei of one element that lie about as far from the defect's middle and whose principal values match within about 5% of the largest, by symmetry or by chance. Its values are their mean, and its place, neighbours and axis are those of one of them. Only the defect's own atoms, those with the most spin and the most strongly coupled are given, and none that lies nearly as close to the defect's image in the next cell. The values are for one frozen structure, whose spin can be gathered on fewer atoms than ESR finds. A real centre that hops or tunnels between like distortions shows their average, and one on another of the host's sites may differ.", "approximate_point_group": "Cs", "shells": [{"nucleus": "²⁹Si", "count": 1, "role": "the defect's own", "place_Å": "0.08 -0.05 -1.39", "from_the_nearest_atom_with_the_most_spin_Å": 2.61, "neighbours": "4 N at 1.69 to 1.78 Å", "spin_on_each_atom": {"HSE06": 0.031, "DD-PBE0": 0.031, "r²SCAN": 0.031, "PBEsol": 0.031, "PBEsol on the mesh": 0.031}, "spin_in_its_sphere_in_HSE06": {"s": 0.012, "p": 0.022, "d": 0.006}, "isotropic_a_MHz": {"HSE06": -103, "DD-PBE0": -103, "r²SCAN": -106, "PBEsol": -102, "PBEsol on the mesh": -101}, "axial_b_MHz": {"HSE06": -8.67, "DD-PBE0": -8.68, "r²SCAN": -8.41, "PBEsol": -8.36, "PBEsol on the mesh": -8.41}, "principal_values_in_HSE06_MHz": [-120, -94.4, -94.2], "axis_of_b_in_HSE06": "0.08 -0.04 1.00"}, {"nucleus": "¹⁴N", "count": 1, "role": "the defect's own and the one with the most spin in HSE06", "place_Å": "-0.48 0.28 1.14", "neighbours": "1 N at 1.35 Å and 2 Ga at 1.90 Å", "spin_on_each_atom": {"HSE06": 0.675, "DD-PBE0": 0.659, "r²SCAN": 0.662, "PBEsol": 0.593, "PBEsol on the mesh": 0.594}, "spin_in_its_sphere_in_HSE06": {"s": 0.019, "p": 0.459}, "isotropic_a_MHz": {"HSE06": 30.0, "DD-PBE0": 26.7, "r²SCAN": 50.3, "PBEsol": 18.8, "PBEsol on the mesh": 18.7}, "core's_part_of_a_in_HSE06_MHz": -35.6, "axial_b_MHz": {"HSE06": 35.5, "DD-PBE0": 34.8, "r²SCAN": 35.5, "PBEsol": 30.8, "PBEsol on the mesh": 30.8}, "principal_values_in_HSE06_MHz": [101, -6.21, -4.63], "axis_of_b_in_HSE06": "0.60 -0.35 0.72", "quadrupole_coupling_eQVzz/h_MHz": {"HSE06": -3.57, "DD-PBE0": -3.47, "r²SCAN": -3.49, "PBEsol": -2.99, "PBEsol on the mesh": -2.96}, "η_in_HSE06": 0.18}, {"nucleus": "¹⁴N", "count": 1, "role": "the defect's own", "place_Å": "0.40 -0.23 0.26", "from_the_nearest_atom_with_the_most_spin_Å": 1.35, "neighbours": "1 N at 1.35 Å, 1 Si at 1.69 Å and 1 Ga at 1.94 Å", "spin_on_each_atom": {"HSE06": 0.154, "DD-PBE0": 0.157, "r²SCAN": 0.152, "PBEsol": 0.164, "PBEsol on the mesh": 0.164}, "spin_in_its_sphere_in_HSE06": {"s": 0.003, "p": 0.101}, "isotropic_a_MHz": {"HSE06": 5.09, "DD-PBE0": 4.94, "r²SCAN": 11.8, "PBEsol": 5.03, "PBEsol on the mesh": 5.15}, "core's_part_of_a_in_HSE06_MHz": -8.1, "axial_b_MHz": {"HSE06": 9.27, "DD-PBE0": 9.32, "r²SCAN": 9.13, "PBEsol": 9.24, "PBEsol on the mesh": 9.23}, "principal_values_in_HSE06_MHz": [23.6, -4.2, -4.15], "axis_of_b_in_HSE06": "0.66 -0.38 0.65", "quadrupole_coupling_eQVzz/h_MHz": {"HSE06": -5.33, "DD-PBE0": -5.31, "r²SCAN": -5.27, "PBEsol": -5.03, "PBEsol on the mesh": -5.0}, "η_in_HSE06": 0.49}, {"nucleus": "⁶⁹Ga", "count": 1, "place_Å": "1.76 -1.02 1.39", "from_the_nearest_atom_with_the_most_spin_Å": 2.6, "neighbours": "4 N at 1.91 to 1.94 Å", "spin_on_each_atom": {"HSE06": 0.023, "DD-PBE0": 0.024, "r²SCAN": 0.024, "PBEsol": 0.028, "PBEsol on the mesh": 0.029}, "spin_in_its_sphere_in_HSE06": {"s": 0.006, "p": 0.019, "d": 0.01}, "isotropic_a_MHz": {"HSE06": 109, "DD-PBE0": 110, "r²SCAN": 122, "PBEsol": 116, "PBEsol on the mesh": 117}, "axial_b_MHz": {"HSE06": 16.8, "DD-PBE0": 17.3, "r²SCAN": 17.0, "PBEsol": 18.5, "PBEsol on the mesh": 18.6}, "principal_values_in_HSE06_MHz": [143, 92.8, 92.6], "axis_of_b_in_HSE06": "0.71 -0.41 0.58", "quadrupole_coupling_eQVzz/h_MHz": {"HSE06": 33.3, "DD-PBE0": 33.5, "r²SCAN": 32.7, "PBEsol": 33.7, "PBEsol on the mesh": 33.8}, "η_in_HSE06": 0.41}, {"nucleus": "⁶⁹Ga", "count": 2, "place_Å": "-0.08 2.09 1.56", "from_the_nearest_atom_with_the_most_spin_Å": 1.9, "neighbours": "4 N at 1.90 to 1.92 Å", "spin_on_each_atom": {"HSE06": -0.005, "DD-PBE0": -0.004, "r²SCAN": -0.006, "PBEsol": -0.002, "PBEsol on the mesh": -0.002}, "spin_in_its_sphere_in_HSE06": {"s": -0.005, "p": -0.011, "d": 0.006}, "isotropic_a_MHz": {"HSE06": -80.6, "DD-PBE0": -76.1, "r²SCAN": -83.9, "PBEsol": -67.6, "PBEsol on the mesh": -67.7}, "axial_b_MHz": {"HSE06": -1.86, "DD-PBE0": -1.67, "r²SCAN": -2.27, "PBEsol": -1.48, "PBEsol on the mesh": -1.45}, "principal_values_in_HSE06_MHz": [-84.3, -79.5, -77.9], "axis_of_b_in_HSE06": "0.28 0.95 0.13", "quadrupole_coupling_eQVzz/h_MHz": {"HSE06": 19.9, "DD-PBE0": 19.6, "r²SCAN": 19.3, "PBEsol": 18.4, "PBEsol on the mesh": 18.4}, "η_in_HSE06": 0.1}, {"nucleus": "⁶⁹Ga", "count": 1, "place_Å": "-0.04 0.03 3.99", "from_the_nearest_atom_with_the_most_spin_Å": 2.9, "neighbours": "4 N at 1.96 Å", "spin_on_each_atom": {"HSE06": 0.002, "DD-PBE0": 0.002, "r²SCAN": 0.001, "PBEsol": 0.003, "PBEsol on the mesh": 0.003}, "spin_in_its_sphere_in_HSE06": {"s": -0.001, "p": -0.001, "d": 0.001}, "isotropic_a_MHz": {"HSE06": -10.8, "DD-PBE0": -10.2, "r²SCAN": -9.38, "PBEsol": -6.98, "PBEsol on the mesh": -7.49}, "axial_b_MHz": {"HSE06": 0.78, "DD-PBE0": 0.8, "r²SCAN": 0.72, "PBEsol": 0.91, "PBEsol on the mesh": 0.91}, "principal_values_in_HSE06_MHz": [-11.7, -11.6, -9.27], "axis_of_b_in_HSE06": "-0.16 0.09 0.98", "quadrupole_coupling_eQVzz/h_MHz": {"HSE06": 4.03, "DD-PBE0": 3.99, "r²SCAN": 3.92, "PBEsol": 3.8, "PBEsol on the mesh": 3.88}, "η_in_HSE06": 0.98}, {"nucleus": "⁶⁹Ga", "count": 2, "place_Å": "-1.64 4.67 1.42", "from_the_nearest_atom_with_the_most_spin_Å": 4.55, "neighbours": "4 N at 1.93 to 1.95 Å", "spin_on_each_atom": {"HSE06": 0.002, "DD-PBE0": 0.002, "r²SCAN": 0.003, "PBEsol": 0.003, "PBEsol on the mesh": 0.003}, "spin_in_its_sphere_in_HSE06": {"p": 0.002}, "isotropic_a_MHz": {"HSE06": 6.5, "DD-PBE0": 7.16, "r²SCAN": 8.26, "PBEsol": 10.1, "PBEsol on the mesh": 9.03}, "axial_b_MHz": {"HSE06": 1.44, "DD-PBE0": 1.53, "r²SCAN": 1.69, "PBEsol": 1.92, "PBEsol on the mesh": 1.93}, "principal_values_in_HSE06_MHz": [9.38, 5.12, 5.02], "axis_of_b_in_HSE06": "0.06 0.93 0.37", "quadrupole_coupling_eQVzz/h_MHz": {"HSE06": -5.58, "DD-PBE0": -5.54, "r²SCAN": -5.5, "PBEsol": -5.36, "PBEsol on the mesh": -5.33}, "η_in_HSE06": 0.49}, {"nucleus": "¹⁴N", "count": 2, "place_Å": "-1.67 2.84 0.78", "from_the_nearest_atom_with_the_most_spin_Å": 2.85, "neighbours": "4 Ga at 1.92 to 1.95 Å", "spin_on_each_atom": {"HSE06": 0.021, "DD-PBE0": 0.022, "r²SCAN": 0.023, "PBEsol": 0.026, "PBEsol on the mesh": 0.026}, "spin_in_its_sphere_in_HSE06": {"s": 0.002, "p": 0.015}, "isotropic_a_MHz": {"HSE06": 4.4, "DD-PBE0": 4.37, "r²SCAN": 4.97, "PBEsol": 4.48, "PBEsol on the mesh": 4.28}, "core's_part_of_a_in_HSE06_MHz": -1.04, "axial_b_MHz": {"HSE06": 1.23, "DD-PBE0": 1.27, "r²SCAN": 1.37, "PBEsol": 1.43, "PBEsol on the mesh": 1.44}, "principal_values_in_HSE06_MHz": [6.86, 3.19, 3.16], "axis_of_b_in_HSE06": "-0.50 0.86 -0.05", "quadrupole_coupling_eQVzz/h_MHz": {"HSE06": -0.66, "DD-PBE0": -0.65, "r²SCAN": -0.64, "PBEsol": -0.6, "PBEsol on the mesh": -0.59}, "η_in_HSE06": 0.52}], "agreement_between_methods": {"about": "Each is against HSE06. The overlap is 1 − Σ|s − s′|/Σ(|s| + |s′|) over all atoms, and is 1 where their spins are the same. The counts and the mean are over the shells above that have a principal value of 5 MHz or more in HSE06, and the mean is of the changes' sizes, in the principal value whose axis lies nearest to that of HSE06's largest.", "DD-PBE0": {"overlap_of_the_atoms'_spins": 0.98, "shells_with_the_same_sign_of_a": "8 of 8", "same_strongest_shell": true, "mean_change_in_the_largest_principal_value_percent": 3}, "r²SCAN": {"overlap_of_the_atoms'_spins": 0.98, "shells_with_the_same_sign_of_a": "8 of 8", "same_strongest_shell": true, "mean_change_in_the_largest_principal_value_percent": 14}, "PBEsol": {"overlap_of_the_atoms'_spins": 0.92, "shells_with_the_same_sign_of_a": "8 of 8", "same_strongest_shell": true, "mean_change_in_the_largest_principal_value_percent": 17}}, "host_crystal": {"space_group": "P6_3mc", "primitive_cell_Å": ["3.1839 0.0000 0.0000", "-1.5920 2.7574 0.0000", "0.0000 0.0000 5.1846"], "supercell_matrix": [[3, -1, 1], [-2, -3, 2], [1, -2, -2]], "nearest_image_Å": 12.6}, "run_times": ["a rough start in PBEsol or PBEsol+U, an HSE06 relaxation, and the couplings in HSE06 and then in the three other methods, and in PBEsol on a mesh, in VASP (157 atoms): 8,477 s on 32 vCPUs (Intel Xeon)."]}